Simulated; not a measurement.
{"material": "amorphous SiO₂/largely crystalline HfO₂ with an oxide layer of 75% Ti and 25% Pr", "family": "dipole layers between amorphous silica and largely crystalline hafnia", "design": {"dopant": "Ti", "codopant": "Pr", "share": 25}, "added_cations_1e14_per_cm2": {"Pr": 1.81, "Ti": 5.44}, "method": "Learned potentials made this structure. NEP89 quenched the two films, and PET-MAD relaxed them, and then, with every mass set to 25 u, melted the middle of the stack at 5000 K, held it at 3200 K for 4.5 ps, cooled it to 1400 K in 9 ps and then to 100 K, and relaxed it. r²SCAN in our DFT code at 500 eV (PAW, Γ point, dipole correction) then relaxed it for up to 12 steps, towards 0.12 eV/Å. Atoms tagged 0 stayed where the potentials put them, and those tagged 2 moved as one body. The undoped stacks' and crystalline oxides' values were calculated beforehand in our DFT code, with the same PAW files. A threshold shift is the vacuum step of a blank, which is the same stack with a layer of HfO₂, less this stack's. The learned potential is poor for open 4f shells, so it melted La in place of Pr, and only the DFT relaxation tells the two apart. There Pr is trivalent, with its 4f electrons held in the core, so their levels are left out of the gap.", "check_against_measurements": "This method missed its check: for six elements, differences between mean shifts were 0.32 V off, where 0.25 was allowed and predicting no change gives 0.44. That supports a large change's direction, and not its size. The other quantities are unchecked. No measured shift was compared for Pr. Measured with Ti alone, in other stacks: about +0.25 V for 1 nm of its oxide (Maeng et al., Applied Physics Letters 96, 082905, 2010).", "limits": "There is no silicon channel, gate metal or fixed charge, and the layer was put at the interface by hand. The potentials have no explicit long-range electrostatics. PET-MAD's energies favour large dipoles more than r²SCAN's do, so it probably exaggerates differences between layers. The slab's free faces can set its gap. The melt's height is fixed by an assumed volume for each oxide, which the added thickness mostly repeats.", "note": "This is one small glass. Its step scatters from glass to glass by 0.6 to 1.2 V, depending on the layer, so only the mean of many is a prediction. A state's shares are as our DFT code divides it among the atoms, and another division would give other shares.", "caution": "Some of these results are doubtful; see the notes after them.", "zero_of_the_shifts": "The blank only adds HfO₂ to HfO₂, which should shift nothing, yet its vacuum step lies 0.26 ± 0.05 V from that of the stack with no layer, for an unknown cause. So the zero of these shifts is unsure by about that much, and those from the blank were mostly more negative than the measured ones. This layer's mean shift is negative from the blank and positive from the stack with no layer, so the calculation doesn't show which way it moves a threshold.", "threshold_shift_of_all_cells_V": {"mean": -0.144, "standard_error": 0.068, "cells": 127, "mean_from_the_stack_with_no_layer": 0.122}, "r2SCAN": {"vacuum_step_hafnia_less_silica_eV": -1.514, "slab_gap_eV": 2.973, "highest_filled_state_shares": {"O": 0.93, "Si": 0.0, "Hf": 0.06, "Ti": 0.01, "Pr": 0.0}, "lowest_empty_state_shares": {"O": 0.21, "Si": 0.01, "Hf": 0.01, "Ti": 0.76, "Pr": 0.0}, "threshold_shift_V": -0.161, "largest_force_left_eV_per_angstrom": 0.137, "dopants": {"Pr": {"effective_coordination_number": 6.94, "oxygen_bond_angstrom": 2.477, "share_of_its_oxygens_on_Si": 0.15, "share_of_its_oxygens_on_Hf": 0.54}, "Ti": {"effective_coordination_number": 4.04, "oxygen_bond_angstrom": 1.853, "share_of_its_oxygens_on_Si": 0.22, "share_of_its_oxygens_on_Hf": 0.57}}, "Si_O_Si_bridges": 47, "oxygens_on_one_Si": 4, "O_O_bonds": 0}, "structure_from_the_learned_potentials": {"cell_angstrom": [10.5, 10.5, 29.0], "elements": "O O O Si O O O Si Si Si O O O O Si O O O O O O O O O O Si Si O O O Si Si O Si O O Si O O O Si Si Si O Si O O Si O O O O O O O O Si O Si O O Si Si O Si O Si Si O Si O O O Hf O O Hf O O Hf O O O Hf O O Hf Hf Hf O O Hf Hf O O O Hf Hf O O O O O O O Hf O Hf Hf Hf O O O O O O O Hf O O Hf O O Hf O Hf O O O Hf Hf O Hf O O O O O O O O Hf Hf O O O Ti O O Ti Ti O O Pr O O O O O Pr Ti O O Ti O O Ti", "tags": "10011101101011011000001010011010111000100000101001110010001011000011011122122111111212222111221121222212211112121222111122112111111121211222212111111111111111111111111", "positions_angstrom": [[4.175, 8.656, 17.217], [8.244, 7.063, 5.097], [1.873, 1.411, 6.916], [3.461, 3.941, 12.296], [5.597, 1.593, 14.996], [2.432, 6.39, 10.093], [1.326, 9.439, 7.185], [7.105, 6.326, 10.783], [9.937, 2.633, 9.579], [7.905, 9.722, 8.392], [7.341, 2.271, 12.154], [9.821, 8.393, 6.375], [0.221, 6.077, 11.568], [2.356, 2.713, 12.462], [4.308, 3.884, 6.305], [1.896, 0.245, 11.807], [5.912, 3.21, 9.965], [9.495, 9.501, 8.722], [7.973, 9.884, 5.182], [5.726, 4.216, 5.582], [7.394, 2.097, 5.449], [3.8, 10.243, 7.41], [8.785, 10.172, 11.813], [7.485, 3.846, 7.498], [7.376, 5.938, 9.228], [7.238, 3.66, 5.886], [0.405, 1.994, 6.665], [0.91, 2.47, 10.311], [7.282, 4.903, 11.583], [1.698, 5.361, 7.652], [5.182, 8.243, 12.137], [2.68, 9.256, 8.033], [3.549, 3.918, 10.573], [2.563, 9.436, 11.128], [9.002, 1.759, 10.53], [7.784, 0.582, 7.511], [1.443, 4.853, 6.122], [3.001, 4.612, 5.611], [5.152, 3.56, 12.466], [8.394, 4.509, 5.107], [8.338, 4.94, 8.356], [3.43, 1.327, 7.306], [1.965, 6.646, 8.591], [0.536, 7.417, 8.648], [7.715, 9.128, 11.273], [4.382, 4.26, 7.909], [9.34, 4.152, 9.387], [0.031, 8.687, 7.778], [7.431, 8.528, 7.354], [2.261, 9.578, 9.57], [4.124, 9.18, 11.315], [6.48, 9.189, 12.309], [0.649, 3.451, 6.029], [0.347, 5.81, 5.318], [7.148, 9.592, 9.8], [4.195, 2.248, 6.218], [9.213, 5.822, 5.633], [9.158, 5.789, 7.26], [6.487, 3.452, 11.48], [9.852, 1.128, 5.785], [4.576, 7.873, 13.564], [1.288, 1.788, 11.726], [8.248, 0.815, 5.958], [3.086, 7.684, 7.972], [8.273, 8.459, 5.938], [10.147, 2.132, 8.061], [1.77, 6.449, 11.554], [4.392, 3.35, 9.312], [3.798, 1.894, 8.778], [8.713, 1.298, 12.181], [1.875, 8.149, 12.005], [5.643, 6.964, 11.185], [9.175, 1.03, 21.627], [5.252, 9.866, 22.328], [10.411, 1.65, 12.658], [3.978, 2.724, 23.526], [5.451, 6.187, 22.015], [10.271, 9.287, 14.254], [9.52, 7.783, 21.24], [2.646, 4.363, 19.664], [0.532, 8.951, 17.342], [6.451, 3.794, 18.644], [6.118, 7.281, 18.402], [2.871, 7.749, 23.272], [4.053, 5.853, 19.008], [1.083, 4.4, 21.833], [5.345, 2.654, 21.985], [7.805, 0.987, 23.164], [0.413, 6.396, 21.815], [6.96, 4.008, 14.571], [1.777, 10.469, 15.011], [2.441, 0.968, 19.444], [2.631, 4.402, 23.135], [3.432, 9.704, 23.721], [8.902, 3.751, 21.263], [7.127, 6.876, 20.964], [0.012, 2.598, 22.092], [9.784, 10.342, 18.334], [6.05, 8.135, 22.817], [6.9, 5.974, 23.513], [3.837, 4.307, 21.49], [6.365, 4.372, 21.608], [2.673, 8.224, 15.376], [8.765, 9.508, 23.126], [1.176, 8.344, 22.363], [7.202, 0.459, 15.653], [1.134, 0.996, 17.762], [10.458, 0.962, 14.762], [8.269, 3.39, 19.365], [8.026, 7.608, 22.687], [9.791, 4.416, 18.745], [9.174, 2.657, 23.645], [6.665, 1.184, 17.417], [1.5, 2.732, 23.698], [1.601, 6.158, 23.576], [1.155, 0.741, 22.157], [0.151, 6.082, 16.614], [5.781, 5.514, 17.54], [7.613, 5.711, 16.698], [1.804, 4.212, 17.775], [10.262, 9.837, 21.564], [3.904, 7.777, 21.614], [8.758, 9.78, 20.016], [0.257, 2.843, 17.516], [6.188, 0.044, 23.903], [5.054, 2.214, 17.729], [0.688, 10.357, 19.875], [3.575, 0.877, 17.591], [10.064, 4.525, 14.127], [4.33, 8.08, 19.22], [2.374, 9.699, 16.915], [2.891, 9.457, 19.176], [7.937, 4.3, 23.011], [5.725, 9.15, 20.186], [6.468, 0.925, 21.599], [1.287, 6.092, 19.894], [9.268, 1.85, 18.754], [6.698, 2.739, 23.494], [9.33, 6.033, 23.023], [3.854, 0.927, 21.65], [4.056, 6.015, 23.534], [7.61, 8.263, 19.452], [2.73, 1.123, 23.296], [1.374, 2.655, 20.017], [8.482, 1.033, 13.936], [0.779, 6.901, 14.102], [1.442, 8.724, 14.051], [8.167, 7.528, 11.212], [8.108, 9.233, 17.667], [9.87, 6.055, 13.257], [0.055, 6.062, 18.398], [3.611, 3.958, 14.093], [0.854, 2.617, 15.581], [9.044, 7.88, 16.102], [4.854, 3.78, 16.488], [4.966, 6.389, 15.905], [3.968, 2.652, 19.434], [9.28, 0.516, 16.299], [2.68, 5.452, 12.46], [1.829, 4.891, 15.255], [4.783, 8.075, 15.448], [9.148, 7.061, 18.664], [6.367, 9.158, 15.424], [5.302, 3.313, 14.629], [8.446, 6.499, 14.244], [9.026, 3.386, 16.492], [8.421, 4.659, 15.393]]}, "structure_after_r2SCAN": {"cell_angstrom": [10.5, 10.5, 29.0], "elements": "O O O Si O O O Si Si Si O O O O Si O O O O O O O O O O Si Si O O O Si Si O Si O O Si O O O Si Si Si O Si O O Si O O O O O O O O Si O Si O O Si Si O Si O Si Si O Si O O O Hf O O Hf O O Hf O O O Hf O O Hf Hf Hf O O Hf Hf O O O Hf Hf O O O O O O O Hf O Hf Hf Hf O O O O O O O Hf O O Hf O O Hf O Hf O O O Hf Hf O Hf O O O O O O O O Hf Hf O O O Ti O O Ti Ti O O Pr O O O O O Pr Ti O O Ti O O Ti", "tags": "10011101101011011000001010011010111000100000101001110010001011000011011122122111111212222111221121222212211112121222111122112111111121211222212111111111111111111111111", "positions_angstrom": [[4.125, 8.814, 16.885], [8.244, 7.063, 5.097], [1.873, 1.411, 6.916], [3.434, 3.943, 12.271], [5.59, 1.698, 15.31], [2.467, 6.376, 10.075], [1.326, 9.439, 7.185], [7.056, 6.349, 10.744], [9.912, 2.631, 9.565], [7.905, 9.722, 8.392], [7.324, 2.298, 12.119], [9.821, 8.393, 6.375], [0.166, 6.076, 11.372], [2.358, 2.685, 12.413], [4.308, 3.884, 6.305], [1.86, 0.244, 11.754], [5.903, 3.224, 9.944], [9.495, 9.501, 8.722], [7.973, 9.884, 5.182], [5.726, 4.216, 5.582], [7.394, 2.097, 5.449], [3.8, 10.243, 7.41], [8.758, 10.173, 11.806], [7.485, 3.846, 7.498], [7.36, 5.949, 9.202], [7.238, 3.66, 5.886], [0.405, 1.994, 6.665], [0.895, 2.492, 10.272], [7.246, 4.935, 11.558], [1.698, 5.361, 7.652], [5.113, 8.311, 12.01], [2.68, 9.256, 8.033], [3.537, 3.936, 10.556], [2.523, 9.446, 11.059], [8.979, 1.744, 10.501], [7.784, 0.582, 7.511], [1.443, 4.853, 6.122], [3.001, 4.612, 5.611], [5.135, 3.56, 12.443], [8.394, 4.509, 5.107], [8.338, 4.94, 8.356], [3.43, 1.327, 7.306], [1.965, 6.646, 8.591], [0.536, 7.417, 8.648], [7.688, 9.14, 11.255], [4.382, 4.26, 7.909], [9.317, 4.151, 9.397], [0.031, 8.687, 7.778], [7.431, 8.528, 7.354], [2.166, 9.612, 9.524], [4.102, 9.227, 11.121], [6.426, 9.209, 12.249], [0.649, 3.451, 6.029], [0.347, 5.81, 5.318], [7.127, 9.596, 9.784], [4.195, 2.248, 6.218], [9.213, 5.822, 5.633], [9.158, 5.789, 7.26], [6.465, 3.473, 11.458], [9.852, 1.128, 5.785], [4.375, 8.06, 13.402], [1.281, 1.789, 11.665], [8.248, 0.815, 5.958], [3.086, 7.684, 7.972], [8.273, 8.459, 5.938], [10.147, 2.132, 8.061], [1.705, 6.454, 11.484], [4.383, 3.353, 9.304], [3.798, 1.894, 8.778], [8.679, 1.308, 12.158], [1.846, 8.15, 11.905], [5.594, 6.991, 11.126], [8.948, 1.14, 21.259], [5.025, 9.976, 21.96], [10.394, 1.679, 12.584], [3.751, 2.834, 23.157], [5.224, 6.297, 21.647], [10.215, 9.386, 14.238], [9.275, 7.887, 20.845], [2.624, 4.558, 19.281], [0.46, 9.001, 17.07], [6.364, 4.024, 18.358], [6.059, 7.52, 17.996], [2.644, 7.859, 22.904], [4.081, 6.034, 18.765], [0.856, 4.51, 21.464], [5.118, 2.764, 21.617], [7.578, 1.097, 22.795], [0.187, 6.506, 21.447], [6.944, 4.021, 14.538], [1.834, 10.52, 14.769], [2.51, 1.048, 19.202], [2.404, 4.512, 22.766], [3.205, 9.814, 23.352], [8.654, 3.801, 20.859], [6.898, 7.023, 20.577], [-0.214, 2.708, 21.724], [9.822, 10.447, 18.052], [5.824, 8.245, 22.449], [6.673, 6.084, 23.144], [3.61, 4.417, 21.121], [6.139, 4.482, 21.24], [2.401, 8.11, 15.274], [8.538, 9.618, 22.757], [0.95, 8.454, 21.994], [7.319, 0.514, 15.801], [1.216, 1.028, 17.443], [10.502, 1.043, 14.628], [8.211, 3.37, 18.769], [7.799, 7.718, 22.318], [9.817, 4.578, 18.642], [8.947, 2.767, 23.277], [6.928, 1.536, 17.551], [1.273, 2.842, 23.329], [1.375, 6.268, 23.208], [0.928, 0.851, 21.789], [-0.12, 6.012, 16.299], [5.73, 5.672, 17.277], [7.57, 5.863, 16.48], [1.828, 4.466, 17.396], [10.036, 9.947, 21.196], [3.678, 7.887, 21.246], [8.647, 9.915, 19.618], [0.386, 2.937, 17.394], [5.962, 0.154, 23.535], [5.119, 2.344, 17.517], [0.656, 10.43, 19.599], [3.661, 0.958, 17.46], [9.896, 4.525, 13.924], [4.272, 8.209, 18.91], [2.302, 9.784, 16.69], [2.786, 9.508, 18.85], [7.71, 4.41, 22.642], [5.609, 9.296, 19.883], [6.241, 1.035, 21.23], [1.246, 6.247, 19.567], [9.514, 1.93, 18.638], [6.472, 2.849, 23.125], [9.103, 6.143, 22.654], [3.628, 1.037, 21.281], [3.829, 6.125, 23.166], [7.53, 8.363, 19.119], [2.504, 1.233, 22.928], [1.442, 2.816, 19.437], [8.475, 1.079, 13.904], [0.547, 6.94, 13.839], [1.371, 8.73, 13.943], [8.132, 7.531, 11.199], [8.012, 9.514, 17.227], [9.671, 6.035, 13.0], [-0.04, 6.17, 18.101], [3.567, 3.974, 14.026], [0.789, 2.77, 15.406], [8.98, 7.918, 15.797], [4.748, 3.96, 16.337], [5.004, 6.504, 15.576], [4.061, 2.779, 19.236], [9.349, 0.848, 16.207], [2.566, 5.44, 12.438], [1.678, 5.011, 14.969], [4.853, 8.218, 15.237], [9.064, 7.254, 18.284], [6.393, 9.259, 15.215], [5.264, 3.356, 14.604], [8.294, 6.53, 14.019], [8.897, 3.522, 16.633], [8.414, 4.727, 15.314]]}, "notes_on_the_results": {"known_limit": "Where our DFT code holds a lanthanide's 4f shell in the core, it uses pslibrary's PAW files with an added f projector. That projector was set by agreement with VASP, so a repeat in VASP isn't wholly independent. "}, "run_times": ["melt and quench of 2 cells with the learned potential PET-MAD, 64 runs (167 atoms): 2,218 to 6,392 s each on 4 vCPUs (AMD EPYC, Intel Xeon).", "r²SCAN relaxation in our DFT code, 128 runs (167 atoms): 130 to 1,013 s each on 16 vCPUs (AMD EPYC, Intel Xeon).", "HSE06 single point in our DFT code, 4 runs (167 atoms): 500 to 757 s each on 16 vCPUs (AMD EPYC)."]}